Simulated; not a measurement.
{"formula": "ZrAl2", "space_group": "P6_3/mmc", "property": "relaxed structure and ground state", "method": {"name": "PBE", "program": "dft", "in_general": "The crystal is relaxed with density functional theory in a plane-wave PAW code, using PBE, a GGA functional, with spin. DFT starts from a learned potential's guess (PET-MAD or PET-OMat) where that lies near the starting structure, and from the starting structure too where the guess goes far. A few collinear magnetic orders are tried wherever a moment survives, and the relaxation keeps the starting symmetry unless such an order lowers it. All this is at 0 K, for perfectly ordered crystals, without zero-point energy, spin–orbit coupling, a Hubbard U or long-range dispersion forces."}, "structure": {"cell": {"a": 5.297, "c": 8.762}, "sites": [["Zr", "4f", "1/3", "2/3", 0.0647], ["Al", "2a", 0, 0, 0], ["Al", "6h", 0.8292, 0.6584, 0.25]], "relaxed_in": "PBE", "starting_structure": "a calculated one from the Materials Project", "before_relaxation": {"space_group": "P6_3/mmc", "cell": {"a": 5.276, "c": 8.739}, "sites": [["Zr", "4f", "1/3", "2/3", 0.0651], ["Al", "2a", 0, 0, 0], ["Al", "6h", 0.8293, 0.6586, 0.25]]}}, "values": {"volume_Å3_per_atom": 17.74, "density_g_per_cm3": 4.53, "formation_energy_eV_per_atom": -0.54, "band_gap_eV": 0.0, "magnetic_order": "none"}, "notes_on_the_results": {"notes": ["Relaxed ZrAl₂: space group P6_3/mmc, 12 atoms in the primitive cell, 17.74 Å³ per atom, 4.53 g/cm³", "Neighbours: Zr has 12 Al (9 at 3.11 and 3 at 3.13 Å) and 4 Zr (1 at 3.25 and 3 at 3.26 Å). Al1 has 6 Al at 2.69 Å and 6 Zr at 3.11 Å [icosahedron]. Al2 has 6 Al (2 at 2.58, 2 at 2.69 and 2 at 2.71 Å) and 6 Zr (4 at 3.11 and 2 at 3.13 Å) [icosahedron].", "Formation energy: −0.540 eV per atom, from hcp Zr (space group P6_3/mmc) and fcc Al (space group Fm-3m).", "Magnetism: no moments. No lower state came from starting with parallel spins.", "Band gap (PBE): none, so it is a metal. The density of states at the Fermi level, averaged over about 0.1 eV, is 0.35 per eV per atom."]}, "run_times": {"this_calculation": ["PBE single point, 5 runs (12 atoms): from 6 s (196 k-points, light settings) to 12 s (75 k-points, spin-polarised) on 4 vCPUs (Intel Xeon), summing to 45 s.", "PBE relaxation (12 atoms, 245 k-points, 5 steps): 11 s on 4 vCPUs (Intel Xeon).", "PBE single point with band energies (12 atoms, 320 k-points, bands at 112 k-points): 9 s on 4 vCPUs (AMD EPYC).", "Together these used 4.3 vCPU-minutes."]}}